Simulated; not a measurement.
{"formula": "KClO3", "space_group": "P2_1/m", "property": "relaxed structure and ground state", "method": {"name": "MS2", "program": "VASP 6.6.1", "in_general": "The crystal is relaxed with density functional theory in VASP, a plane-wave PAW code, using MS2, a meta-GGA functional, with spin. DFT starts from a learned potential's guess (PET-MAD or PET-OMat) where that lies near the starting structure, and from the starting structure too where the guess goes far. A few collinear magnetic orders are tried wherever a moment survives, and the relaxation keeps the starting symmetry unless such an order lowers it. All this is at 0 K, for perfectly ordered crystals, without zero-point energy, spin–orbit coupling, a Hubbard U or long-range dispersion forces. VASP gives the energies, forces and stresses, and our own optimiser moves the atoms and the cell, with the stress corrected for the finite cutoff. In our tests, runs on one structure settled in states up to 0.17 eV per atom apart, and volumes were up to 8% too small."}, "structure": {"cell": {"a": 4.671, "b": 5.598, "c": 7.084, "beta": 109.11}, "sites": [["K", "2e", 0.1445, 0.25, 0.2925], ["Cl", "2e", 0.4489, 0.25, 0.8229], ["O", "2e", 0.7866, 0.25, 0.8847], ["O", "4f", 0.343, 0.036, 0.6926]], "relaxed_in": "MS2", "starting_structure": "a measured one from the Crystallography Open Database", "before_relaxation": {"space_group": "P2_1/m", "cell": {"a": 4.63, "b": 5.568, "c": 6.968, "beta": 108.37}, "sites": [["K", "2e", 0.1469, 0.25, 0.2914], ["Cl", "2e", 0.4465, 0.25, 0.8255], ["O", "2e", 0.7844, 0.25, 0.8835], ["O", "4f", 0.3399, 0.0361, 0.6943]]}}, "values": {"volume_Å3_per_atom": 17.5, "density_g_per_cm3": 2.33, "formation_energy_eV_per_atom": -0.704, "band_gap_eV": 6.03, "least_direct_gap_eV": 6.03, "magnetic_order": "none"}, "measured": ["Measured at an unlisted temperature: a = 4.630 Å, b = 5.568 Å, c = 6.968 Å and β = 108.37° (Acta Crystallographica B 37, 913, 1981; COD 2106873). The relaxed volume is 2.7% larger. In the measured cell, the relaxed fractional coordinates put every atom within 0.03 Å of its measured place."], "notes_on_the_results": {"notes": ["Relaxed KClO₃: space group P2_1/m, 10 atoms in the primitive cell, 17.50 Å³ per atom, 2.33 g/cm³", "Neighbours: K has 9 O at 2.81 to 3.13 Å. Cl has 3 O at 1.49 Å. O1 has 1 Cl at 1.49 Å and 3 K (1 at 2.82 and 2 at 3.13 Å). O2 has 1 Cl at 1.49 Å and 3 K (1 at 2.81, 1 at 2.85 and 1 at 2.93 Å).", "Formation energy: −0.704 eV per atom, from bcc K (space group Im-3m), Cl₂ molecules and O₂ molecules.", "Magnetism: no moments survive from a start with parallel spins.", "Band gap (MS2): 6.03 eV, direct, at a point near k = (0.5, 0.29, −0.5). Here k is in the reciprocal axes of the conventional cell."]}, "run_times": {"this_calculation": ["VASP, MS2 single point, 2 runs (10 atoms): 96 s (36 k-points, spin-polarised, light settings) and 3.5 min (120 k-points) on 4 vCPUs.", "The learned potential PET-OMat, finite-difference Hessian to precondition DFT's relaxation (10 atoms): 15 s on 4 vCPUs (AMD EPYC).", "VASP, MS2 relaxation (10 atoms, 36 k-points, 5 steps): 5.8 min on 4 vCPUs (AMD EPYC).", "VASP, MS2 single point with band energies (10 atoms, 48 k-points, bands at 206 k-points): 16 min on 4 vCPUs (AMD EPYC).", "Together these used 1.8 vCPU-hours."]}}